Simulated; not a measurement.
{"material": "Ag(001) on Al-ended AlB₂(0001) (aluminium diboride structure)", "family": "metal films on borides", "design": {"metal": "Ag(001)", "substrate": "AlB2(0001):Al"}, "interface": "Ag(001) on Al-ended AlB₂(0001) (aluminium diboride structure)", "metal_structure": "fcc", "model": "A clean film on a clean face, at 0 K. It is strained to a common cell with at least six of its atoms to a layer, and never to a smaller one or a multiple of that, even where the two lattices match, so it usually meets the face at many different sites. The work of adhesion is the work to part them, or twice the metal's surface energy if that is less. The contact angle follows from it by the Young–Dupré equation.", "method": "r²SCAN+rVV10 with PAW at 450 eV, in the DFT code. The learned potential PET-MAD searched for the face's reconstruction and the film's placing, and DFT relaxed the lowest that it found, with the ceramic's lower half held and the film's outer layers rigid. There is no dipole correction. Each material's crystal and surface energy, and an insulator's band edges, were calculated once beforehand, and aren't among this design's timed runs.", "check_against_measurements": {"summary": "The work of adhesion was compared with published wetting, mostly read at second hand (Samsonov 1973, Passerone 2006 and 2007, and others). Nearly all is of liquid drops, whose works were divided by 0.78, the median ratio of the liquids' measured tensions to the calculated surface energies. On 18 pairs, changes were 1.21 J/m² off, against 1.36 for predicting none. All 18 were calculated to wet fully, though 13 were measured at over 90°, perhaps on oxidised faces. Each value is then twice the metal's surface energy, whatever the substrate. With one disputed pair, Cu on TiB₂, the method is no better than predicting no change. The height is unchecked. Those pairs are all on TiB₂, ZrB₂ and HfB₂, so the other borides are unchecked, as are films of Sb, Bi and compounds.", "properties": {"work of adhesion": {"bar": "missed, with an error in a change of 1.21 J/m² where at most 0.45 was allowed, and 55% of signs right where 80% were needed", "least_change_taken_as_resolved": "1.3 J/m²"}}}, "warnings": ["This face's ending names its highest atoms, or an ionic crystal's highest cation, which needn't make up its whole outer plane."], "work_of_adhesion_J_per_m2": 2.2, "work_to_part_J_per_m2": 2.2, "work_to_part_before_sides_relax_J_per_m2": 2.36, "work_to_part_by_PET_MAD_J_per_m2": 2.1, "given_back_as_sides_relax_J_per_m2": {"film": 0.07, "ceramic": 0.09}, "contact_angle_degrees": 46, "metal_surface_energy_J_per_m2": 1.29, "ceramic_surface_energy_mean_of_both_faces_J_per_m2": 1.58, "first_layer_above_highest_ceramic_atom_angstrom": 2.04, "first_layer_to_nearest_ceramic_atom": {"Ag–B": {"least_angstrom": 3.79, "mean_angstrom": 3.9, "film_atoms": 11, "film_atoms_near_the_least": 10, "near_means_within_angstrom": 0.35}, "Ag–Al": {"least_angstrom": 2.47, "mean_angstrom": 2.55, "film_atoms": 11, "film_atoms_near_the_least": 11, "near_means_within_angstrom": 0.35}}, "in_the_top_angstrom_of_a_cell_of_the_bare_face": "1 Al", "area_angstrom2": 93.1, "film_principal_strains": [0.0388, -0.0186], "angle_as_laid_between_film_shortest_in_plane_bond_and_face_shortest_repeat_degrees": 13.9, "k_mesh": [3, 3, 1], "crystals": ["AlB₂ is indexed in P6/mmm, with a = 2.994 Å, c = 3.259 Å, as DFT relaxed it. It started from the Materials Project's entry mp-944, which PET-MAD relaxed first."], "structure_relaxed_by_PET_MAD": {"cell_angstrom": [[-8.981, 0.0, 0.0], [2.994, -10.37, 0.0], [0.0, 0.0, 27.465]], "elements": ["B", "B", "B", "B", "B", "B", "B", "B", "B", "B", "B", "B", "B", "B", "B", "B", "B", "B", "B", "B", "B", "B", "B", "B", "Al", "Al", "Al", "Al", "Al", "Al", "Al", "Al", "Al", "Al", "Al", "Al", "B", "B", "B", "B", "B", "B", "B", "B", "B", "B", "B", "B", "B", "B", "B", "B", "B", "B", "B", "B", "B", "B", "B", "B", "Al", "Al", "Al", "Al", "Al", "Al", "Al", "Al", "Al", "Al", "Al", "Al", "B", "B", "B", "B", "B", "B", "B", "B", "B", "B", "B", "B", "B", "B", "B", "B", "B", "B", "B", "B", "B", "B", "B", "B", "Al", "Al", "Al", "Al", "Al", "Al", "Al", "Al", "Al", "Al", "Al", "Al", "Ag", "Ag", "Ag", "Ag", "Ag", "Ag", "Ag", "Ag", "Ag", "Ag", "Ag", "Ag", "Ag", "Ag", "Ag", "Ag", "Ag", "Ag", "Ag", "Ag", "Ag", "Ag", "Ag", "Ag", "Ag", "Ag", "Ag", "Ag", "Ag", "Ag", "Ag", "Ag", "Ag", "Ag", "Ag", "Ag", "Ag", "Ag", "Ag", "Ag", "Ag", "Ag", "Ag", "Ag"], "positions_angstrom": [[-2.985, -6.916, 5.5], [-4.482, -4.324, 5.5], [-5.979, -1.732, 5.5], [0.008, -6.916, 5.5], [-1.488, -4.324, 5.5], [-2.985, -1.732, 5.5], [-1.488, -9.509, 5.5], [-5.979, -6.916, 5.5], [-7.476, -4.324, 5.5], [0.008, -1.732, 5.5], [1.505, -9.509, 5.5], [-4.482, -9.509, 5.5], [-4.482, -6.052, 5.5], [-5.979, -3.46, 5.5], [-7.476, -0.868, 5.5], [-1.489, -6.052, 5.5], [-2.985, -3.46, 5.5], [-4.482, -0.868, 5.5], [-2.985, -8.645, 5.5], [1.505, -6.052, 5.5], [0.008, -3.46, 5.5], [-1.489, -0.868, 5.5], [0.008, -8.645, 5.5], [-5.979, -8.645, 5.5], [-4.482, -7.78, 6.964], [-5.978, -5.187, 6.964], [-7.475, -2.595, 6.964], [-1.488, -7.78, 6.964], [-2.985, -5.187, 6.964], [-4.482, -2.595, 6.964], [-5.978, -0.002, 6.964], [1.506, -7.78, 6.964], [0.009, -5.187, 6.964], [-1.488, -2.595, 6.964], [-2.985, -0.002, 6.964], [-8.972, -0.002, 6.964], [-2.994, -6.913, 8.723], [-4.49, -4.321, 8.723], [-5.987, -1.728, 8.723], [0.0, -6.913, 8.723], [-1.497, -4.321, 8.723], [-2.994, -1.728, 8.723], [-1.497, -9.506, 8.723], [-5.987, -6.913, 8.723], [-7.484, -4.321, 8.723], [0.0, -1.728, 8.723], [1.497, -9.506, 8.723], [-4.49, -9.506, 8.723], [-4.49, -6.049, 8.723], [-5.987, -3.457, 8.723], [-7.484, -0.864, 8.723], [-1.497, -6.049, 8.723], [-2.994, -3.457, 8.723], [-4.49, -0.864, 8.723], [-2.994, -8.642, 8.723], [1.497, -6.049, 8.723], [-0.0, -3.457, 8.723], [-1.497, -0.864, 8.723], [0.0, -8.642, 8.723], [-5.987, -8.642, 8.723], [-4.495, -7.777, 10.316], [-5.99, -5.182, 10.322], [-7.497, -2.597, 10.338], [-1.506, -7.779, 10.319], [-2.992, -5.18, 10.33], [-4.498, -2.594, 10.327], [-6.003, -0.007, 10.323], [1.489, -7.778, 10.322], [-0.007, -5.183, 10.334], [-1.503, -2.592, 10.344], [-3.005, -0.004, 10.324], [-0.01, -0.004, 10.33], [-2.985, -6.913, 11.97], [-4.476, -4.322, 11.979], [-6.008, -1.74, 11.949], [-0.005, -6.915, 11.964], [-1.49, -4.321, 12.003], [-2.998, -1.734, 11.99], [-1.521, -9.519, 11.916], [-5.973, -6.912, 11.962], [-7.488, -4.325, 11.974], [-0.01, -1.739, 11.995], [1.489, -9.517, 11.976], [-4.5, -9.519, 11.95], [-4.472, -6.045, 11.919], [-5.993, -3.465, 11.984], [-7.503, -0.879, 11.993], [-1.495, -6.046, 11.963], [-2.983, -3.459, 11.966], [-4.513, -0.875, 11.976], [-3.008, -8.651, 11.962], [1.499, -6.047, 11.961], [-0.004, -3.463, 12.005], [-1.502, -0.874, 11.988], [-0.017, -8.65, 11.969], [-5.986, -8.647, 11.945], [-4.466, -7.727, 13.538], [-5.897, -5.216, 13.538], [-7.519, -2.67, 13.676], [-1.524, -7.84, 13.536], [-2.893, -5.147, 13.666], [-4.517, -2.587, 13.545], [-3.102, -10.417, 13.616], [1.514, -7.773, 13.497], [0.048, -5.263, 13.65], [-1.518, -2.509, 13.701], [-0.11, -10.328, 13.535], [-6.035, -10.305, 13.617], [-5.626, -11.681, 15.751], [-9.576, -3.936, 15.784], [-6.972, -4.902, 15.763], [-7.654, -7.816, 15.953], [-8.233, -10.716, 15.819], [-9.265, -13.554, 15.708], [-10.357, -6.635, 15.731], [-10.846, -9.52, 15.655], [-2.895, -12.362, 15.675], [-13.292, -6.031, 15.646], [-4.876, -8.932, 15.716], [-3.851, -10.611, 17.829], [-4.719, -13.416, 17.865], [-5.052, -4.025, 17.806], [-5.838, -6.848, 17.887], [-6.598, -9.714, 17.892], [-7.47, -12.547, 17.884], [-8.6, -5.872, 17.891], [-9.382, -8.745, 17.923], [-10.16, -11.578, 17.829], [-11.358, -4.979, 17.85], [-12.102, -7.795, 17.78], [-5.7, -11.568, 19.927], [-9.51, -4.026, 19.927], [-6.789, -4.969, 19.927], [-7.605, -7.797, 19.927], [-8.421, -10.625, 19.927], [-9.238, -13.453, 19.927], [-10.326, -6.854, 19.927], [-11.143, -9.682, 19.927], [-2.979, -12.51, 19.927], [-13.048, -5.911, 19.927], [-4.884, -8.74, 19.927], [-3.931, -10.625, 21.965], [-4.748, -13.453, 21.965], [-5.02, -4.026, 21.965], [-5.836, -6.854, 21.965], [-6.652, -9.682, 21.965], [-7.469, -12.51, 21.965], [-8.557, -5.911, 21.965], [-9.374, -8.74, 21.965], [-10.19, -11.568, 21.965], [-11.279, -4.969, 21.965], [-12.095, -7.797, 21.965]]}, "structure_relaxed_by_DFT": {"cell_angstrom": [[-8.981, 0.0, 0.0], [2.994, -10.37, 0.0], [0.0, 0.0, 27.465]], "elements": ["B", "B", "B", "B", "B", "B", "B", "B", "B", "B", "B", "B", "B", "B", "B", "B", "B", "B", "B", "B", "B", "B", "B", "B", "Al", "Al", "Al", "Al", "Al", "Al", "Al", "Al", "Al", "Al", "Al", "Al", "B", "B", "B", "B", "B", "B", "B", "B", "B", "B", "B", "B", "B", "B", "B", "B", "B", "B", "B", "B", "B", "B", "B", "B", "Al", "Al", "Al", "Al", "Al", "Al", "Al", "Al", "Al", "Al", "Al", "Al", "B", "B", "B", "B", "B", "B", "B", "B", "B", "B", "B", "B", "B", "B", "B", "B", "B", "B", "B", "B", "B", "B", "B", "B", "Al", "Al", "Al", "Al", "Al", "Al", "Al", "Al", "Al", "Al", "Al", "Al", "Ag", "Ag", "Ag", "Ag", "Ag", "Ag", "Ag", "Ag", "Ag", "Ag", "Ag", "Ag", "Ag", "Ag", "Ag", "Ag", "Ag", "Ag", "Ag", "Ag", "Ag", "Ag", "Ag", "Ag", "Ag", "Ag", "Ag", "Ag", "Ag", "Ag", "Ag", "Ag", "Ag", "Ag", "Ag", "Ag", "Ag", "Ag", "Ag", "Ag", "Ag", "Ag", "Ag", "Ag"], "positions_angstrom": [[-2.985, -6.916, 5.5], [-4.482, -4.324, 5.5], [-5.979, -1.732, 5.5], [0.008, -6.916, 5.5], [-1.488, -4.324, 5.5], [-2.985, -1.732, 5.5], [-1.488, -9.509, 5.5], [-5.979, -6.916, 5.5], [-7.476, -4.324, 5.5], [0.008, -1.732, 5.5], [1.505, -9.509, 5.5], [-4.482, -9.509, 5.5], [-4.482, -6.052, 5.5], [-5.979, -3.46, 5.5], [-7.476, -0.868, 5.5], [-1.489, -6.052, 5.5], [-2.985, -3.46, 5.5], [-4.482, -0.868, 5.5], [-2.985, -8.645, 5.5], [1.505, -6.052, 5.5], [0.008, -3.46, 5.5], [-1.489, -0.868, 5.5], [0.008, -8.645, 5.5], [-5.979, -8.645, 5.5], [-4.482, -7.78, 6.964], [-5.978, -5.187, 6.964], [-7.475, -2.595, 6.964], [-1.488, -7.78, 6.964], [-2.985, -5.187, 6.964], [-4.482, -2.595, 6.964], [-5.978, -0.002, 6.964], [1.506, -7.78, 6.964], [0.009, -5.187, 6.964], [-1.488, -2.595, 6.964], [-2.985, -0.002, 6.964], [-8.972, -0.002, 6.964], [-2.994, -6.913, 8.723], [-4.49, -4.321, 8.723], [-5.987, -1.728, 8.723], [0.0, -6.913, 8.723], [-1.497, -4.321, 8.723], [-2.994, -1.728, 8.723], [-1.497, -9.506, 8.723], [-5.987, -6.913, 8.723], [-7.484, -4.321, 8.723], [0.0, -1.728, 8.723], [1.497, -9.506, 8.723], [-4.49, -9.506, 8.723], [-4.49, -6.049, 8.723], [-5.987, -3.457, 8.723], [-7.484, -0.864, 8.723], [-1.497, -6.049, 8.723], [-2.994, -3.457, 8.723], [-4.49, -0.864, 8.723], [-2.994, -8.642, 8.723], [1.497, -6.049, 8.723], [0.0, -3.457, 8.723], [-1.497, -0.864, 8.723], [0.0, -8.642, 8.723], [-5.987, -8.642, 8.723], [-4.487, -7.774, 10.303], [-5.986, -5.179, 10.308], [-7.497, -2.597, 10.339], [-1.507, -7.779, 10.304], [-2.986, -5.175, 10.327], [-4.495, -2.593, 10.318], [-6.004, -0.011, 10.32], [1.494, -7.776, 10.299], [-0.007, -5.18, 10.33], [-1.497, -2.592, 10.344], [-3.003, -0.005, 10.308], [-0.004, -0.006, 10.325], [-2.995, -6.911, 11.973], [-4.484, -4.319, 11.983], [-6.014, -1.733, 11.964], [-0.012, -6.914, 11.959], [-1.498, -4.32, 12.017], [-3.007, -1.728, 11.986], [-1.526, -9.512, 11.919], [-5.982, -6.911, 11.962], [-7.494, -4.323, 11.986], [-0.019, -1.733, 12.014], [1.482, -9.511, 11.963], [-4.507, -9.512, 11.97], [-4.479, -6.043, 11.924], [-5.997, -3.459, 11.984], [-7.508, -0.87, 12.007], [-1.499, -6.045, 11.978], [-2.989, -3.455, 11.978], [-4.518, -0.866, 11.981], [-3.01, -8.647, 11.969], [1.495, -6.045, 11.959], [-0.006, -3.459, 12.018], [-1.509, -0.865, 11.987], [-0.02, -8.644, 11.962], [-5.99, -8.643, 11.944], [-4.464, -7.713, 13.584], [-5.874, -5.223, 13.58], [-7.536, -2.716, 13.742], [-1.528, -7.848, 13.579], [-2.836, -5.114, 13.747], [-4.518, -2.584, 13.575], [-3.181, -10.448, 13.715], [1.51, -7.776, 13.52], [0.079, -5.303, 13.704], [-1.521, -2.457, 13.761], [-0.142, -10.319, 13.577], [-6.091, -10.272, 13.682], [-5.594, -11.668, 15.804], [-9.56, -3.932, 15.81], [-6.945, -4.895, 15.822], [-7.64, -7.809, 15.979], [-8.221, -10.73, 15.859], [-9.252, -13.547, 15.765], [-10.348, -6.644, 15.792], [-10.857, -9.532, 15.715], [-2.885, -12.402, 15.747], [-13.256, -6.02, 15.712], [-4.868, -8.914, 15.778], [-3.848, -10.613, 17.848], [-4.715, -13.426, 17.887], [-5.035, -4.025, 17.831], [-5.826, -6.849, 17.888], [-6.596, -9.704, 17.905], [-7.452, -12.54, 17.901], [-8.581, -5.88, 17.904], [-9.368, -8.743, 17.921], [-10.145, -11.57, 17.841], [-11.33, -4.971, 17.867], [-12.088, -7.795, 17.807], [-5.686, -11.566, 19.9], [-9.496, -4.024, 19.9], [-6.775, -4.967, 19.9], [-7.591, -7.795, 19.9], [-8.408, -10.623, 19.9], [-9.224, -13.451, 19.9], [-10.313, -6.852, 19.9], [-11.129, -9.68, 19.9], [-2.965, -12.509, 19.9], [-13.034, -5.91, 19.9], [-4.87, -8.738, 19.9], [-3.918, -10.623, 21.937], [-4.734, -13.451, 21.937], [-5.006, -4.024, 21.937], [-5.822, -6.852, 21.937], [-6.639, -9.68, 21.937], [-7.455, -12.508, 21.937], [-8.544, -5.91, 21.937], [-9.36, -8.738, 21.937], [-10.177, -11.566, 21.937], [-11.265, -4.967, 21.937], [-12.082, -7.795, 21.937]]}, "run_times": ["search of a film's placings with PET-MAD (152 atoms): 82 s on 16 vCPUs (AMD EPYC).", "r²SCAN+rVV10 relaxation of a slab, 5 runs (44 to 152 atoms): 92 to 455 s each on 16 vCPUs (AMD EPYC)."]}